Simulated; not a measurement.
{"formula": "YOF", "space_group": "P2_1/c", "property": "point defect", "of": {"defect": "Hf on Y's site"}, "method": {"name": "HSE06 supercell at one k-point, with the atoms held where r²SCAN left them after a search in PBEsol, and corrected for its size", "program": "VASP 6.6.1, with our DFT code for the band gap and the permittivities, and pydefect 0.10.1 for the correction", "known_error": "Twenty donors' levels were 0.13 eV from measured ones on average, but the eight deeper than 0.1 eV were 0.3 off and the worst 1.2."}, "notes": ["Charges from +1 to −1 were calculated, in a supercell of 72 atoms whose images lie 10.2 Å apart. There, at one mean-value k-point, away from Γ, VASP relaxed eleven defect structures with PBEsol, and then, with r²SCAN, the best at each charge that the defect held. A relaxation stops, often at its first step in the second functional, once it is predicted to gain under 4 meV more in the first or 8 meV in the second, and that gain is counted. One that runs out of steps may have up to 50 meV left. The size correction (after Kumagai and Oba) uses a static permittivity of 7.5 to 11.3 by axis.", "Where Hf has a partly filled d or f shell, its levels are less sure, since its structures and spins come from semilocal functionals, and a hybrid too can misplace such a shell.", "Each charge's spin was chosen at a k-point that splits degenerate levels, and in PBEsol unless another came close there, so a higher one may be the true one. Only the nearest neighbours are listed, so longer bonds may be left out.", "Spin–orbit coupling is left out, though it is strong in the 5d shell of Hf, so any level or spin that involves that shell is less sure.", "The remaining notes are on the crystal's structure and ground state.", "The gap in r²SCAN is typically 20 to 30% too narrow, by our tests."], "caution": "Some of these results are doubtful; see the notes after them.", "values": {"host_band_gap_eV": 6.66, "stable_charges": [1, 0, -1], "transition_levels": [{"charges": "+1/0", "above_valence_band_eV": 5.78, "below_conduction_band_eV": 0.87}, {"charges": "0/-1", "above_valence_band_eV": 5.99, "below_conduction_band_eV": 0.67}]}, "structure": {"cell": {"a": 5.607, "b": 5.502, "c": 5.596, "beta": 99.7}, "sites": [["Y", "4e", 0.1953, 0.0245, 0.2863], ["O", "4e", 0.036, 0.7478, 0.51], ["F", "4e", 0.4468, 0.1868, 0.6422]], "relaxed_in": "r²SCAN", "starting_structure": "a calculated one from the Alexandria database"}, "ground_state": {"method": "r²SCAN", "program": "our DFT code", "energy_above_hull_meV_per_atom": 6, "magnetic_order": "none"}, "notes_on_the_results": {"notes": ["VASP then ran HSE06 on three of the defect's structures and on the perfect cell, with the atoms held. Those are the states that were stable in r²SCAN or might become so, with any other spin that lay lowest in PBEsol but that neither of the two could hold, and the hybrid hasn't tested any other charge. The valence-band top is the perfect cell's highest level, moved by r²SCAN's step from its k-point to the true top, and the gap of 6.7 eV is HSE06's by our DFT code.", "As the Fermi level rises through the gap, the defect's charge goes from +1 to 0, then −1. (+1/0) lies 5.78 eV above the valence-band top and 0.87 eV below the conduction-band bottom. (0/−1) lies 5.99 eV above the valence-band top and 0.67 eV below the conduction-band bottom.", "Counting from the valence-band top, the study from r²SCAN's energies, in the same gap, has (+1/0) at 5.71 eV; (0/−1) at 5.96 eV.", "At a charge of +1, it has 4 O at 2.06 to 2.12 Å and 3 F at 2.16 to 2.30 Å, where Y had 4 O at 2.23 to 2.28 Å and 3 F at 2.30 to 2.41 Å. At a charge of 0, with one unpaired electron and 52% of the atoms' spin on one Hf, it has 4 O at 2.06 to 2.14 Å and 3 F at 2.29 to 2.42 Å, where Y had 4 O at 2.23 to 2.28 Å and 3 F at 2.30 to 2.41 Å. At a charge of −1, it has 4 O at 2.03 to 2.10 Å and 1 F at 2.49 Å, where Y had 4 O at 2.23 to 2.28 Å and 3 F at 2.30 to 2.41 Å (of which 2 F are now 2.65 to 2.88 Å away), and lies 0.4 Å off the site.", "The charge 0 is stable by only 0.10 eV, which is within this method's error, so it may not be stable at all. In the study in r²SCAN, the last electron at a charge of −1 is bound hardly more deeply, if at all, than one that traps itself in the perfect crystal, which gains 0.60 eV with its self-interaction avoided. So it may belong or pass to the host, and that charge may not be stable. HSE06 often makes so wide a gap too narrow, by a few tenths of an eV or, in the widest, by over 2 eV, so levels may lie further from one edge or both than is given, and one just inside the true gap may be missed.", "The remaining notes are on the crystal's structure and ground state.", "The crystal lies 6 meV per atom above another structure of this formula, a measured one (COD 2106385) in space group R-3m."]}, "run_times": {"this_property": ["Our DFT code, r²SCAN single point (12 atoms, 60 k-points): 8 s on 4 vCPUs (AMD EPYC).", "Our DFT code, HSE06 single point with band energies (12 atoms, 36 k-points, bands at 5 k-points): 42 s on 16 vCPUs (AMD EPYC).", "Our DFT code, r²SCAN single point with band energies (12 atoms, 126 k-points, bands at 4 k-points): 10 s on 4 vCPUs (AMD EPYC).", "Our DFT code, r²SCAN DFPT Γ-point phonons, permittivity and Born charges with their ground state (12 atoms, 60 k-points, further k-points of its own for the field's response): 19 s on 16 vCPUs (AMD EPYC).", "pydefect, finite-size charge corrections, 12 runs: 2 to 3 s each on 4 vCPUs, summing to 29 s.", "Its runs, timed or not, include those on the perfect crystal, and the semilocal search for the defect's structures."]}}